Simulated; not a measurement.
{"formula": "Ba2HfO4", "space_group": "Pbam", "property": "orbital make-up of the electronic states", "method": {"name": "r²SCAN, with Löwdin's projections of the states", "program": "our DFT code", "known_error": "In our tests on 61 crystals, our DFT code and VASP agreed within 0.05 eV on a centre and 1 point on a share nine times in ten, but another choice of orbitals often changes a share by 10 to 60% of itself, and typically moves a centre by 0.1 eV, or by 0.3 for an early metal's d and 0.7 for a metal's p."}, "notes": ["Our DFT code projects the states on free atoms' orbitals, made orthogonal by Löwdin's method, and our own script averages over energy, so counts and shares are approximate.", "A shell's centre is the mean energy of the middle 80% of its filled states, over all its element's atoms, and its marks are the means around their 10% and 90% points. Its count includes its share of the bonds, so a formally empty shell has one too.", "What a shell has below the lowest energy that is counted, as in the 2s bands of N, O and F, is left out, so its count can be short.", "Energies are from the valence-band top, and states are counted down to −12 eV, or −17 for Ba 5p. A shell may have gaps between its marks, so its centre is a mean and needn't be a level. Weight in a distant band can pull a mark far out, and the centre too.", "The shares of the highest filled and the lowest empty state are means over any states that are degenerate with them. Those within 0.3 eV can differ, since a flatter band nearby can outweigh that state.", "The rest of the states lies in shells that aren't named, such as most elements' outer s, or in no orbital, as between the atoms. Most metals' empty p shells aren't projected on, so their neighbours' counts and shares take in part of that weight.", "The empty d shell of Ba is projected on for the shares, and not for the counts.", "The d shell of Ba is wide enough to take in part of the neighbours' states, so its weight in the filled states can be too high.", "These states are calculated without spin–orbit coupling, which would split Ba 5p and Hf 5d.", "The remaining notes are on the crystal's structure and ground state.", "The gap in r²SCAN is typically 20 to 30% too narrow, by our tests."], "caution": "The crystal's structure or ground state is in some doubt; see the notes after the results.", "structure": {"cell": {"a": 6.434, "b": 10.695, "c": 3.423}, "sites": [["Ba", "4g", 0.0623, 0.3229, 0], ["Hf", "2b", 0, 0, 0.5], ["O", "4g", 0.1966, 0.0477, 0], ["O", "4h", 0.1274, 0.8236, 0.5]], "relaxed_in": "r²SCAN", "starting_structure": "a guess, made by putting other elements into a known structure and scaling its cell"}, "values": {"filled_shells": {"Ba 5p": {"electrons_per_atom": 5.9, "centre_eV": -10.56, "lower_mark_eV": -11.4, "upper_mark_eV": -9.1}, "Hf 5d": {"electrons_per_atom": 1.7, "centre_eV": -2.34, "lower_mark_eV": -3.4, "upper_mark_eV": -1.3}, "O 2p": {"electrons_per_atom": 5.2, "centre_eV": -1.43, "lower_mark_eV": -2.8, "upper_mark_eV": -0.3}}, "shares_within_0.3_eV_of_the_valence_band_top_percent": {"O 2p": 91, "Ba 5d": 3, "Hf 5d": 1, "the rest": 6}, "shares_within_0.3_eV_of_the_conduction_band_bottom_percent": {"Ba 5d": 51, "Hf 5d": 17, "O 2p": 6, "the rest": 26}, "shares_of_the_highest_filled_state_percent": {"O 2p": 90, "Ba 5d": 2, "Hf 5d": 1, "the rest": 8}, "shares_of_the_lowest_empty_state_percent": {"Ba 5d": 50, "Hf 5d": 17, "O 2p": 4, "the rest": 29}}, "ground_state": {"method": "r²SCAN", "program": "our DFT code", "energy_above_hull_meV_per_atom": 143, "magnetic_order": "none"}, "notes_on_the_results": {"notes": ["The highest energy at which Ba 5p holds most of the states is −9.70 eV, and the next band begins 6.15 eV above that.", "The remaining notes are on the crystal's structure and ground state.", "The crystal lies 143 meV per atom above another structure of this formula, one from the Materials Project in space group I4/mmm."]}, "run_times": {"this_property": ["Our DFT code, r²SCAN single point with density of states, 2 runs (14 atoms, 96 k-points, 864-point k-mesh for the density of states): 23 to 30 s each on 16 vCPUs (AMD EPYC).", "Of these, the runs added for the analysis of the shells (methods run: r²SCAN) used 6.1 vCPU-minutes.", "Of these, the runs added for the analysis of the band edges (methods run: r²SCAN) used 8.0 vCPU-minutes.", "A calculation may also rest on runs that weren't added for it."]}}